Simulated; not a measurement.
{"formula": "TeO2", "space_group": "P4_12_12", "property": "the electronic and static permittivities, Born charges and optical vibrations at Γ", "method": {"name": "the dielectric response, starting from the crystal as relaxed in PBE", "program": "our DFT code", "run_in": "PBE", "as_run": ["Our DFT code calculated the response to a field and the vibrations at Γ by perturbation theory in PBE, for the relaxed crystal."], "by_quantity": ["birefringence: PBE, of the electrons alone, at long wavelengths; in size", "refractive index: PBE, of the electrons alone, at long wavelengths"], "in_general": "Perturbation theory gives the electronic permittivity and, except in most magnets, the Born charges. Where it can't take the ground state's functional, another stands in. Harmonic vibrations give the ions' part. Against measurements, r²SCAN's electronic permittivity was typically 5% off (HSE06's 2%), at worst 31% high or 66% low, and the top frequency 3%. Across 120 crystals, r²SCAN's static permittivity was typically 4% off below 20, and 21% above. Our DFT code gives the electrons' response and force constants. A repeat uses VASP. Our own scripts take slopes where runs give only forces or Berry phases, impose symmetry and sum rules, find the modes, and apply Gonze and Lee's formulas."}, "notes": ["Our DFT code calculated the response to a field and the vibrations at Γ by perturbation theory in PBE, for the relaxed crystal."], "structure": {"cell": {"a": 4.996, "c": 7.655}, "sites": [["Te", "4a", 0.0345, 0.0345, 0], ["O", "8b", 0.1458, 0.2556, 0.1898]], "relaxed_in": "PBE", "starting_structure": "a measured one from the Crystallography Open Database"}, "values": {"electronic_permittivity": 5.51, "static_permittivity": 24.5, "refractive_index": 2.348, "birefringence": 0.145, "lowest_optical_vibration_at_Γ_in_cm⁻¹": 57, "highest_vibration_at_Γ_without_the_longitudinal_shift_in_cm⁻¹": 723, "highest_vibration_at_Γ_with_the_longitudinal_shift_in_cm⁻¹": 743}, "notes_on_the_results": {"notes": ["Electronic permittivity ε∞, with the ions held: 5.28 in the plane of a and b and 5.97 along c, with a mean of 5.51. Well below the gap and above the vibrations, the mean gives a refractive index of 2.348, and the birefringence is 0.145, with the higher index for a field along c.", "Born charges in e, as means over directions: Te +4.86 (principal values +2.94, +4.82 and +6.80), O −2.43 (principal values −4.55, −1.72 and −1.02).", "Static permittivity, with the ions free and the cell held: 22.3 in the plane of a and b and 29.0 along c, with a mean of 24.5. Of the 19.0 that the ions add to the mean, 5.26 comes from the vibration at 163 cm⁻¹ (kinetic energy 55% Te and 45% O), 4.85 from that at 77 cm⁻¹ (81% Te and 19% O) and 2.49 from that at 273 cm⁻¹ (88% O and 12% Te). The polar vibrations' mean frequency, weighted by what each adds and taken over inverse squares, is 128 cm⁻¹.", "Optical vibrations at Γ, without the longitudinal shift, run from 57 to 723 cm⁻¹, and number 33. The lowest one's kinetic energy is 59% Te and 41% O, and the highest one's 95% O. With the field that a long polar wave brings, the highest frequency in any direction is 743 cm⁻¹."]}, "run_times": {"this_calculation": ["Our DFT code, PBE DFPT Γ-point phonons, permittivity and Born charges with their ground state (12 atoms, 72 k-points, 96-point k-mesh for the field's response in a reduced basis): 2.2 min on 16 vCPUs (Intel Xeon)."]}}